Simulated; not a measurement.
{"formula": "BaGa2Se4", "space_group": "I422", "property": "Pockels effect", "method": {"name": "r²SCAN perturbation theory for χ⁽²⁾, the Raman tensors and the Born charges, and r²SCAN+rVV10 finite displacements for the vibrations at Γ, in a clamped cell at 0 K and at low optical frequency", "program": "The DFT code, with our own scripts for combining those by Veithen, Gonze and Ghosez's formula", "known_error": "In our tests on ten bulk crystals with gaps over 1.5 eV in r²SCAN, a main entry was typically 16% from the measured one and 0.6 to 1.3 times it, but three or four times off against films of AlN and GaN, and other entries were rougher."}, "notes": ["r is in Voigt's notation, with x, y and z along a, b and c. Symmetry gives the entries that aren't listed, and all change sign in the inverted crystal.", "Each largest value is over all polarisations of the light and directions of the field. The field's sense, which isn't given, is the one that makes r positive, and its parts' signs follow that.", "A field E changes the refractive index n by −n³rE/2.", "The remaining notes are on the crystal's structure and ground state.", "The gap in r²SCAN+rVV10 is typically 20 to 30% too narrow, by our tests."], "values": {"largest_r_pm_per_V": 0.27, "largest_n3r_pm_per_V": 3.68, "largest_n3r_over_the_permittivity_along_the_field_pm_per_V": 0.44, "of_the_largest_r": {"light_polarised": "at θ = 45° from z, at any φ", "field": "at θ = 90° from z and at the light's φ plus 90°", "electrons_part_pm_per_V": 0.0, "ions_part_pm_per_V": 0.27, "clamped_permittivity_along_the_field": 8.3, "vibrations_that_give_most": [{"frequency_cm-1": 87, "part_pm_per_V": 1.19, "kinetic_energy": "52% on Ba, 30% on Se and 18% on Ga"}, {"frequency_cm-1": 134, "part_pm_per_V": -0.58, "kinetic_energy": "71% on Se, 18% on Ba and 12% on Ga"}, {"frequency_cm-1": 209, "part_pm_per_V": -0.35, "kinetic_energy": "54% on Se and 45% on Ga"}]}, "r_pm_per_V": {"r41": -0.27}, "electrons_parts_pm_per_V": {"r41": 0.0}, "ions_parts_pm_per_V": {"r41": -0.27}, "refractive_indices_for_light_polarised": {"across c": 2.265, "along c": 2.534}}, "structure": {"cell": {"a": 7.995, "c": 6.242}, "sites": [["Ba", "2a", 0, 0, 0], ["Ga", "4c", 0, 0.5, 0], ["Se", "8j", 0.1636, 0.6636, 0.25]], "relaxed_in": "r²SCAN+rVV10", "starting_structure": "a calculated one from the Open Quantum Materials Database"}, "ground_state": {"method": "r²SCAN+rVV10", "program": "dft", "energy_above_hull_meV_per_atom": 8, "magnetic_order": "none"}, "notes_on_the_results": {"notes": ["The electrons' response keeps r²SCAN's own gap, which is about 2.3 eV on its k-mesh, though a mesh can miss the band edges. The cell is clamped, as above its acoustic resonances, so the part that a piezoelectric strain adds is left out.", "An assumed error of 0.06 eV/Å² in the force constants could change the largest r by about 0.04 pm/V.", "The product n³r is largest for about the same light and field as r.", "The ratio of n³r to the clamped permittivity along the field is largest for about the same light and field as r.", "The remaining notes are on the crystal's structure and ground state.", "The crystal lies 8 meV per atom above another structure of this formula, one from the Materials Project in space group Cccm."]}, "run_times": {"this_property": ["r²SCAN DFPT Raman tensors and χ⁽²⁾ with their ground state (7 atoms, 4×4×4 k-mesh, further k-points of its own for the field's response): 1.9 min on 16 vCPUs (Intel Xeon).", "r²SCAN+rVV10 finite-difference Γ-point phonons with their ground state (7 atoms, 96 k-points): 37 s on 16 vCPUs (Intel Xeon).", "r²SCAN DFPT permittivity and Born charges with their ground state (7 atoms, 96 k-points, further k-points of its own for the field's response): 26 s on 4 vCPUs (AMD EPYC).", "Together these used 43 vCPU-minutes."]}}